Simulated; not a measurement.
{"series": "abstraction by a radical, as the reaction changes (crystal: InP; face: (001)-2×2; cover of the other sites: H; at a surface P atom)", "what_changes": "the reaction", "about": "These values are gathered from the members' own records, and the series may have further members that aren't given here. A pair of members is compared in the methods that have both. The methods disagree on it if two put it in opposite orders, each by more than any stated margin, and it's otherwise too close to tell if one is within that margin. Signs are counted likewise. A percentage is null where the mean size is within the margin. Agreement between methods doesn't show that they're right.", "quantities": [{"quantity": "the largest rise on the whole way from the reactants to the products, any desorption included, in eV", "methods_and_checks": ["Plane-wave PAW DFT on slabs in the DFT code, with no zero-point terms. A learned potential proposed the structures, r²SCAN+rVV10 converged them, and any other method is a single point on those. This sort of step missed our check against measurements. Against 3 measured activation energies for an H atom to take hydrogen from silicon or diamond, with zero-point terms added and the lowest of our mechanisms for each, r²SCAN+rVV10 was off by 0.15 eV on average (131% of their mean size), and too low in each. Most of that error is diamond's, as silicon has almost no barrier. RPBE has no dispersion term, so can put a state that dispersion binds, as it does a large adsorbed molecule, far too high. The methods' agreement is therefore also counted without it."], "members": [{"member": "CH₃(g) + H* → CH₄(g)", "r²SCAN+rVV10": 0.2, "HSE06-D3(BJ)": 0.23, "rev-vdW-DF2": 0.17, "RPBE": 0.02}, {"member": "H(g) + H* → H₂(g)", "note": "No saddle was found.", "r²SCAN+rVV10": 0.08, "HSE06-D3(BJ)": 0.11, "rev-vdW-DF2": 0.08, "RPBE": 0.0}], "agreement": {"margin": 0.03, "all methods but RPBE": {"on_each_member's_sign": {"agree": 2, "disagree": 0}, "on_each_pair's_order": {"agree": 1, "disagree": 0}}, "all methods": {"on_each_member's_sign": {"agree": 0, "disagree": 0, "too_close_to_tell": 2}, "on_each_pair's_order": {"agree": 0, "disagree": 0, "too_close_to_tell": 1}}, "HSE06-D3(BJ) against r²SCAN+rVV10": {"on_each_member's_sign": {"agree": 2, "disagree": 0}, "on_each_pair's_order": {"agree": 1, "disagree": 0}, "mean_difference": 0.03, "mean_absolute_difference_as_percent_of_the_mean_size": 21.4, "mean_absolute_difference_in_changes_between_members_as_percent_of_their_mean_size": 0.0}, "rev-vdW-DF2 against r²SCAN+rVV10": {"on_each_member's_sign": {"agree": 2, "disagree": 0}, "on_each_pair's_order": {"agree": 1, "disagree": 0}, "mean_difference": -0.015, "mean_absolute_difference_as_percent_of_the_mean_size": 10.7, "mean_absolute_difference_in_changes_between_members_as_percent_of_their_mean_size": 25.0}, "RPBE against r²SCAN+rVV10": {"on_each_member's_sign": {"agree": 0, "disagree": 0, "too_close_to_tell": 2}, "on_each_pair's_order": {"agree": 0, "disagree": 0, "too_close_to_tell": 1}, "mean_difference": -0.13, "mean_absolute_difference_as_percent_of_the_mean_size": 92.9, "mean_absolute_difference_in_changes_between_members_as_percent_of_their_mean_size": 83.3}}}, {"quantity": "the reaction energy, in eV", "methods_and_checks": ["Plane-wave PAW DFT on slabs in the DFT code, with no zero-point terms. A learned potential proposed the structures, r²SCAN+rVV10 converged them, and any other method is a single point on those. This sort of step missed our check against measurements. Against 3 measured activation energies for an H atom to take hydrogen from silicon or diamond, with zero-point terms added and the lowest of our mechanisms for each, r²SCAN+rVV10 was off by 0.15 eV on average (131% of their mean size), and too low in each. Most of that error is diamond's, as silicon has almost no barrier. RPBE has no dispersion term, so can put a state that dispersion binds, as it does a large adsorbed molecule, far too high. The methods' agreement is therefore also counted without it."], "members": [{"member": "CH₃(g) + H* → CH₄(g)", "r²SCAN+rVV10": -1.36, "HSE06-D3(BJ)": -1.38, "rev-vdW-DF2": -1.53, "RPBE": -1.49}, {"member": "H(g) + H* → H₂(g)", "r²SCAN+rVV10": -1.35, "HSE06-D3(BJ)": -1.16, "rev-vdW-DF2": -1.5, "RPBE": -1.4}], "agreement": {"margin": 0.03, "all methods but RPBE": {"on_each_member's_sign": {"agree": 2, "disagree": 0}, "on_each_pair's_order": {"agree": 0, "disagree": 0, "too_close_to_tell": 1}}, "all methods": {"on_each_member's_sign": {"agree": 2, "disagree": 0}, "on_each_pair's_order": {"agree": 0, "disagree": 0, "too_close_to_tell": 1}}, "HSE06-D3(BJ) against r²SCAN+rVV10": {"on_each_member's_sign": {"agree": 2, "disagree": 0}, "on_each_pair's_order": {"agree": 0, "disagree": 0, "too_close_to_tell": 1}, "mean_difference": 0.085, "mean_absolute_difference_as_percent_of_the_mean_size": 7.7, "mean_absolute_difference_in_changes_between_members_as_percent_of_their_mean_size": null}, "rev-vdW-DF2 against r²SCAN+rVV10": {"on_each_member's_sign": {"agree": 2, "disagree": 0}, "on_each_pair's_order": {"agree": 0, "disagree": 0, "too_close_to_tell": 1}, "mean_difference": -0.16, "mean_absolute_difference_as_percent_of_the_mean_size": 11.8, "mean_absolute_difference_in_changes_between_members_as_percent_of_their_mean_size": null}, "RPBE against r²SCAN+rVV10": {"on_each_member's_sign": {"agree": 2, "disagree": 0}, "on_each_pair's_order": {"agree": 0, "disagree": 0, "too_close_to_tell": 1}, "mean_difference": -0.09, "mean_absolute_difference_as_percent_of_the_mean_size": 6.6, "mean_absolute_difference_in_changes_between_members_as_percent_of_their_mean_size": null}}}]}